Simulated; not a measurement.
{"formula": "Ca5YIn6", "space_group": "Immm", "property": "optical response and colour of a metal", "method": {"name": "r²SCAN", "program": "dft", "known_error": "In our tests on 21 metals, its reflectance near 633 nm missed the measured one by 4 percentage points in the median, but by 19 to 28 in copper, TiN and AuAl₂, and in an earlier test by 38 in VN."}, "notes": ["The spectrum is that of independent particles, without local fields or spin–orbit coupling. The free electrons' damping isn't calculated, but taken as 0.1 eV. The transitions between bands are smeared by 0.1 eV, and their lifetimes, which would smooth peaks and dips, are left out.", "A reflectance is a flat surface's at normal incidence, and the colour is that of its mirror reflection in daylight. They and ε are means over polarisations. The film is free-standing and has that mean ε, and the sunlight is AM1.5G. The sphere is far smaller than the wavelength, and a value for a range is a mean over photon energy.", "The lowest plasmon is taken as the first energy at which ε₁ rises through zero with an ε₂ under 2, or under 5 if that zero is sharp. The strongest peak of energy loss can lie far higher. Over 8 eV ε₁ often grazes zero, so the plasmon can be many eV wide, and another zero could have counted. Its energy hasn't been tested against measurement."], "structure": {"cell": {"a": 5.404, "b": 7.647, "c": 16.213}, "sites": [["Ca", "2a", 0, 0, 0], ["Ca", "4i", 0, 0, 0.3288], ["Ca", "4j", 0.5, 0, 0.1656], ["Y", "2d", 0.5, 0, 0.5], ["In", "4h", 0, 0.2436, 0.5], ["In", "8l", 0, 0.2543, 0.1639]], "relaxed_in": "r²SCAN", "starting_structure": "a calculated one from the Alexandria database"}, "values": {"unscreened_plasma_energy_of_free_electrons_eV": 5.01, "least_unscreened_plasma_energy_over_polarisations_eV": 4.75, "polarisation_of_plasmon_and_onset": "none, as they are those of the mean ε", "lowest_plasmon_eV": 11.79, "interband_onset_eV": null, "reflectance_percent": {"450 nm": 63, "550 nm": 59, "633 nm": 61, "650 nm": 60}, "permittivity_at_633_nm": {"ε1": -6.5, "ε2": 20}, "interband_ε2": {"0.5 eV": 37, "0.75 eV": 22, "1 eV": 16, "1.25 eV": 15, "1.5 eV": 19, "2 eV": 19, "3 eV": 8.4, "5 eV": 5.5}, "plasmonic_quality_−ε1/ε2_at_633_nm": 0.34, "colour_CIELAB": {"L*": 82, "a*": 2, "b*": -2, "C*": 3}, "sunlight_absorbed_by_an_opaque_piece_percent": 36, "daylight_through_a_10_nm_film_percent": 26, "width_of_hyperbolic_range_eV": 0.0, "absorption_of_a_small_sphere_in_water_um2_per_um3": {"400 to 700 nm": 19, "700 to 1350 nm": 6.8}, "mean_interband_ε2_from_800_to_2500_nm": 19}, "ground_state": {"method": "r²SCAN", "program": "dft", "energy_above_hull_meV_per_atom": 6, "magnetic_order": "none"}, "notes_on_the_results": {"notes": ["The free electrons' plasma energy is 5.01 eV (4.8 along a, 5.3 along b and 5.0 along c). With the transitions between bands, the lowest plasmon lies at 11.79 eV, where the mean ε₁ rises through zero and ε₂, with the free electrons' part, is 0.18.", "Up to 8 eV, the mean ε₂ of the transitions between bands has local peaks of 21 at 1.7 eV, 5.6 at 5.0 eV and 2.8 at 7.5 eV. It is already over 1 at 0.3 eV, the lowest energy that is looked at, so no onset is given. A clear window, in which it stays under 1 just above the plasmon, is looked for only where the plasmon lies under 5 eV.", "Between 0.5 and 5 eV, a small sphere of it in water absorbs with its most prominent peak at 4.28 eV, where its cross-section for each volume is 105 μm² per μm³ and ε is −2.5 + 4.0i. The sphere's plasmon needs ε₁ near −3.5 and a small ε₂."]}, "run_times": {"this_property": ["r²SCAN single point with independent-particle optics (12 atoms, 200 k-points, 122 empty bands, k·p interpolation between the k-points): 72 min on 4 vCPUs (AMD EPYC)."]}}